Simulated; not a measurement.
{"formula": "Rh3InSnS2", "space_group": "R-3m", "property": "orbital make-up of the electronic states", "method": {"name": "r²SCAN, with Löwdin's projections of the states", "program": "our DFT code", "known_error": "In our tests on 61 crystals, our DFT code and VASP agreed within 0.05 eV on a centre and 1 point on a share nine times in ten, but another choice of orbitals often changes a share by 10 to 60% of itself, and typically moves a centre by 0.1 eV, or by 0.3 for an early metal's d and 0.7 for a metal's p."}, "notes": ["Our DFT code projects the states on free atoms' orbitals, made orthogonal by Löwdin's method, and our own script averages over energy, so counts and shares are approximate.", "A shell's centre is the mean energy of the middle 80% of its filled states, over all its element's atoms, and its marks are the means around their 10% and 90% points. Its count includes its share of the bonds, so a formally empty shell has one too.", "Energies are from the valence-band top, and states are counted down to −12 eV, or −17 for In 5s, In 5p, Sn 5s, Sn 5p and S 3p. A shell may have gaps between its marks, so its centre is a mean and needn't be a level. Weight in a distant band can pull a mark far out, and the centre too.", "The shares of the highest filled and the lowest empty state are means over any states that are degenerate with them. Those within 0.3 eV can differ, since a flatter band nearby can outweigh that state.", "The rest of the states lies in shells that aren't named, such as most elements' outer s, or in no orbital, as between the atoms. Most metals' empty p shells aren't projected on, so their neighbours' counts and shares take in part of that weight.", "These states are calculated without spin–orbit coupling, which would split In 5p and Sn 5p, and could mix or swap the make-up of the band edges.", "The remaining notes are on the crystal's structure and ground state.", "The ground state's two gaps alone don't show whether spin–orbit coupling has inverted the bands.", "With spin–orbit coupling a gap in r²SCAN is usually too narrow, unless the bands are inverted, so it needn't be nearer the real one than the gap without."], "caution": "The crystal's structure or ground state is in some doubt; see the notes after the results.", "structure": {"cell": {"a": 5.614, "c": 13.685}, "sites": [["Rh", "9d", 0.5, 0, 0.5], ["In", "3a", 0, 0, 0], ["Sn", "3b", 0, 0, 0.5], ["S", "6c", 0, 0, 0.2856]], "relaxed_in": "r²SCAN", "starting_structure": "a calculated one from the Open Quantum Materials Database"}, "values": {"filled_shells": {"Rh 4d": {"electrons_per_atom": 8.2, "centre_eV": -2.84, "lower_mark_eV": -5.5, "upper_mark_eV": -1.0}, "In 5s": {"electrons_per_atom": 1.2, "centre_eV": -5.78, "lower_mark_eV": -7.4, "upper_mark_eV": -2.1}, "In 5p": {"electrons_per_atom": 1.7, "centre_eV": -3.68, "lower_mark_eV": null, "upper_mark_eV": -0.9}, "Sn 5s": {"electrons_per_atom": 1.5, "centre_eV": -7.38, "lower_mark_eV": -8.7, "upper_mark_eV": -1.8}, "Sn 5p": {"electrons_per_atom": 2.2, "centre_eV": -3.78, "lower_mark_eV": -7.7, "upper_mark_eV": -1.1}, "S 3p": {"electrons_per_atom": 4.4, "centre_eV": -4.51, "lower_mark_eV": -7.0, "upper_mark_eV": -1.3}}, "shares_within_0.3_eV_of_the_valence_band_top_percent": {"Rh 4d": 49, "S 3p": 18, "Sn 5p": 11, "Sn 5s": 9, "In 5p": 8, "In 5s": 1, "the rest": 5}, "shares_within_0.3_eV_of_the_conduction_band_bottom_percent": {"Rh 4d": 67, "S 3p": 16, "In 5p": 5, "Sn 5s": 4, "Sn 5p": 3, "In 5s": 2, "the rest": 2}, "shares_of_the_highest_filled_state_percent": {"Sn 5p": 77, "S 3p": 17, "the rest": 6}, "shares_of_the_lowest_empty_state_percent": {"Rh 4d": 59, "S 3p": 21, "Sn 5s": 8, "In 5p": 5, "In 5s": 4, "Sn 5p": 1, "the rest": 2}}, "ground_state": {"method": "r²SCAN", "program": "our DFT code", "energy_above_hull_meV_per_atom": 0, "magnetic_order": "none"}, "notes_on_the_results": {"notes": ["Part of In 5p lies far down, among the s bands, which pull its lower mark down to −9.8 eV, so that isn't given as a value.", "The remaining notes are on the crystal's structure and ground state.", "In r²SCAN, a gap as narrow as this crystal's is often half the real one, or less."]}, "run_times": {"this_property": ["Our DFT code, r²SCAN single point with density of states (7 atoms, 7×7×7 k-mesh, 12×12×12 k-mesh for the density of states): 8 s on 16 vCPUs (AMD EPYC)."]}}